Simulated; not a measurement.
{"formula": "Sc4P3S", "space_group": "Pm-3m", "property": "Bader charges", "method": {"name": "r²SCAN, with Bader's analysis of the density", "program": "our DFT code", "known_error": "In our tests on over 100 crystals, our DFT code's and VASP's mean charges of an element differed by 0.01 e in the median, and by about 0.3 e at most, in perchlorates, where our DFT code's match a calculation with all the electrons."}, "notes": ["A Bader charge is not an oxidation state: in a salt it's usually smaller, and in an alloy it also counts how the atoms share the space.", "Our own script averages the atoms' charges, and gives any maximum of the density on a bond between two like atoms of a non-metal or metalloid to those atoms.", "Electrons between the atoms, as in an electride, count as an atom's unless the density has a maximum there."], "values": {"mean_charges_e": {"Sc": 1.7, "P": -1.78, "S": -1.48}, "mean_basin_volumes_Å3": {"Sc": 10.5, "P": 27.0, "S": 24.7}}, "structure": {"cell": {"a": 5.288}, "sites": [["Sc", "1a", 0, 0, 0], ["Sc", "3c", 0, 0.5, 0.5], ["P", "3d", 0.5, 0, 0], ["S", "1b", 0.5, 0.5, 0.5]], "relaxed_in": "r²SCAN", "starting_structure": "a calculated one from the Alexandria database"}, "ground_state": {"method": "r²SCAN", "program": "our DFT code", "energy_above_hull_meV_per_atom": 4, "magnetic_order": "none"}, "run_times": {"this_property": ["Our DFT code, r²SCAN single point with Bader charges (8 atoms, 686 k-points): 10 s on 4 vCPUs (AMD EPYC)."]}}